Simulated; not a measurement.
{"formula": "Mg5In8Sn", "space_group": "I-4", "property": "plasma frequency and Fermi velocity", "method": {"name": "r²SCAN", "program": "The DFT code and BoltzTraP2 26.3.1", "known_error": "In our tests on 28 metals, its plasma frequencies missed the measured ones by 13% in the median and were mostly too high, most of all in the magnets Fe and FeSn, at 1.7 and 2.6 times the measured."}, "notes": ["BoltzTraP2 interpolated the bands from 1760 irreducible k-points. The sums over the Fermi surface are at 300 K, without spin–orbit coupling. The plasma frequency is Drude's, unscreened. All electrons are taken to have one mean free path λ, which isn't calculated. Correlations that make electrons heavier are left out."], "caution": "The crystal's structure or ground state is in some doubt; see the notes after the results.", "values": {"plasma_frequency_eV": 3.78, "rms_fermi_velocity_1e5_m_per_s": 6.17, "resistivity_times_mean_free_path_1e-16_ohm_m2": 23.4, "lowest_plasma_frequency_eV": 3.71, "highest_plasma_frequency_eV": 3.81, "resistivity_times_mean_free_path_along_best_axis_1e-16_ohm_m2": 22.9, "resistivity_times_mean_free_path_along_worst_axis_1e-16_ohm_m2": 24.4}, "structure": {"cell": {"a": 9.355, "c": 8.109}, "sites": [["Mg", "2a", 0, 0, 0], ["Mg", "8g", 0.1186, 0.1349, 0.6231], ["In", "8g", 0.0515, 0.3353, 0.9173], ["In", "8g", 0.1536, 0.1891, 0.2536], ["Sn", "2c", 0, 0.5, 0.25]], "relaxed_in": "r²SCAN", "starting_structure": "a calculated one from the Alexandria database"}, "ground_state": {"method": "r²SCAN", "program": "dft", "energy_above_hull_meV_per_atom": 101, "magnetic_order": "none"}, "notes_on_the_results": {"notes": ["The plasma frequency is 3.81 eV in the ab plane and 3.71 along c, with a root mean square of 3.78. On their own k-mesh, these sums have 0.36 states per eV and atom at the Fermi level.", "The resistivity times λ is 22.9 × 10⁻¹⁶ Ω m² in the ab plane and 24.4 along c, with a harmonic mean of 23.4.", "The remaining notes are on the crystal's structure and ground state.", "The crystal's relaxation moved far from the starting structure."]}, "run_times": {"this_property": ["r²SCAN single point with band energies, 9 runs (14 atoms, 5×5×5 k-mesh): from 18 s (bands at 36 k-points) to 3.4 min (bands at 1,760 k-points) on 16 vCPUs (Intel Xeon), summing to 11 min.", "BoltzTraP2, band interpolation and Boltzmann transport, 5 runs (14 atoms, 8 bands): from 7 s (36 irreducible k-points) to 20 s (1,760 irreducible k-points) on 4 vCPUs (Intel Xeon), summing to 55 s.", "Together these used 3.0 vCPU-hours."]}}